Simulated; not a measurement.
{"formula": "BaPd2Sb2", "space_group": "I4/mmm", "property": "phonon-limited electrical resistivity", "method": {"name": "An attempt at harmonic phonons and their coupling to the electrons by linear response in r²SCAN, without spin–orbit coupling", "program": "dft", "known_error": "In our tests, several metals that have been made had an imaginary phonon in PBEsol, and of the 48 that didn't, three had one in r²SCAN."}, "notes": ["The second relaxation and the linear response have no dispersion forces."], "caution": "The crystal's structure or ground state is in some doubt; see the notes after the results.", "values": {"resistivity_300K_microohm_cm": null}, "structure": {"cell": {"a": 4.715, "c": 11.056}, "sites": [["Ba", "2a", 0, 0, 0], ["Pd", "4d", 0, 0.5, 0.25], ["Sb", "4e", 0, 0, 0.3653]], "relaxed_in": "r²SCAN+rVV10", "starting_structure": "a calculated one from the Materials Project"}, "ground_state": {"method": "r²SCAN+rVV10", "program": "dft", "energy_above_hull_meV_per_atom": 12, "magnetic_order": "none"}, "notes_on_the_results": {"notes": ["No value is given. In r²SCAN it has an imaginary harmonic phonon, of 4.4i meV at Γ. The crystal may distort, or be held by its atoms' own motion, or the functional may be wrong. A mode this small can also come from too few k-points. Over the two modes of that frequency, Pd has 67% of the atoms' mean square displacement and Sb 33%. That displacement is 100% in the plane of a and b. Of the mean square motion between Pd and its nearest neighbours (Sb), 2% is along the bonds and the rest across them. For the linear response, the crystal was first relaxed again in r²SCAN, where its volume is 1.7% larger.", "The remaining notes are on the crystal's structure and ground state.", "The crystal lies 12 meV per atom above another structure of this formula, one from the Materials Project in space group P4/nmm."]}, "run_times": {"this_property": ["r²SCAN single point, 2 runs (5 atoms): 5 s (75 k-points) and 13 s (864 k-points) on 4 vCPUs (AMD EPYC).", "r²SCAN relaxation (5 atoms, 400 k-points, 5 steps): 15 s on 4 vCPUs (AMD EPYC).", "r²SCAN DFPT electron–phonon coupling with its ground state, Boltzmann resistivity and Eliashberg equations, stopped early after an imaginary phonon (5 atoms, 243 k-points, 9-point q-mesh): 56 s on 16 vCPUs (AMD EPYC).", "Together these used 17 vCPU-minutes."]}}